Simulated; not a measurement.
{"film": "amorphous Ga–Zn oxide (Ga:Zn = 1:1)", "defect": "one F in place of an O", "series": "F atoms in place of O in amorphous Ga–Zn oxide (Ga:Zn = 1:1), from site to site", "method": "Plane-wave PAW DFT in our DFT code, at the one k-point (¼, ¼, ¼) and at the film's own fixed lattice. r²SCAN found the structures, with the middle of a smooth cutoff at 330 eV in the searches and then at 540 eV. HSE06, DD-PBE0 and HISS are single points at those structures, at 510 eV. DD-PBE0 has 1/ε∞ = 0.306 of exact exchange, by the film's calculated ε∞, and HISS is a double range-separated hybrid. An even number of electrons was relaxed without spin, and then tested for a lower magnetic state in r²SCAN, but not in the hybrids. \"HSE06, relaxed\" is no single point, but has each structure converged again in HSE06. At each charge DFT relaxed starting structures about the site. Where a first round of those gave a form of the wanted sort, with an even number of electrons, a learned potential proposed more. The lowest form of that sort was taken, which needn't be the lowest in the cell. Where hops were searched, it then settled, step by step, into any lower minimum that it reaches with its charge kept, either over less than 0.2 eV or, if that minimum is no hop away, by a way no higher than its lowest hop. The film wasn't annealed about it. At +1 it's the ion F⁻ at the chosen O's site, or within 2.5 Å of it. At −1, r²SCAN searched for a form that traps two further electrons on metals, of which one lies within 4.2 Å of that site or of the ion. Where there is none, or the level (+1/−1) lies over the conduction edge, it's a shallow donor as far as this search shows, and any such trap is at most metastable. Its starts had the ion at or beside its site, so that form and level are for an ion that has had no time to diffuse away. Parting into a neutral vacancy and a distant ion is often lower, and is estimated apart, where both were calculated. That adds the vacancy's formation energy to that of the added ion that is its cell's lowest in r²SCAN, with no interaction or barrier. Charge 0 wasn't searched, since all three traps of one electron that we tested gave it to the band in a larger cell. A formation energy has the Fermi level at the same method's conduction edge, counts F from ½F₂ and O from ½O₂ at rest, and has Kumagai and Oba's correction for a charge's images. A level (q/q′) is the Fermi level at which those charges' lowest forms tie. Unless they say otherwise, levels are counted from the same method's conduction edge in the perfect cell, with its atoms at rest, so a positive one is in the band. The valence edge is that cell's highest filled level, and a level under it means that the holes would rather be in the band. Two charges' forms may lie at different places, and what is calculated from both then includes the energy of that move. The edges are from a 2×2×2 mesh through Γ. Electrons that spread over more than a quarter of the atoms are the band's, and give no value. Atoms' charges and spins, lengths and harmonic wavenumbers are r²SCAN's, the last with all but the defect's own atoms held. A free energy adds the ideal gases, those atoms' modes and an O₂'s spin states, less the chosen O's three modes for each O of the film that those atoms include or replace, and no other change in the film's vibrations or edges. To see whether the glass itself had relaxed, each of r²SCAN's forms was undone and relaxed, which can miss a gain. A form one hop away wasn't, and may include one. It's the end of a hop that was recorded, and others may end lower. In, Ga and Zn count as bonded to O, F or N within 2.65, 2.35 and 2.5 Å, and to Cl within 0.35 more. Two anions are bonded within 2.1 Å, or 2.3 with Cl. A metal's count of O leaves out an added O₂. Its bond to O is broken or made if it passes that length by 0.15 Å on both sides. Coordinates are in Å from the middle of the defect's anions, or from the O that has most of a lone hole, as are a form's distances to the chosen site and to other forms. The film's change leaves out any atom that is added or taken out, with its bonds.", "film's_making": "The film is modelled by 8 cubic, periodic and stoichiometric cells of 162 atoms, with no surface and no hydrogen of their own. A learned potential cooled each from a melt, at 10 K/ps from 1,900 to 700 K, at no pressure. r²SCAN relaxed the cells to zero pressure, though a cube keeps a shear stress of about 1 GPa, and aged them: it put a vacancy (neutral, and +2) or a proton at each O, or a hydride beside each metal atom, relaxed, undid that and relaxed again, and kept any form that was over 0.04 eV lower with no O–O or metal–metal bond. A wider search can still find lower ones. A sputtered or ALD film isn't made so, and its structure may differ.", "known_errors": "At 30 sites of ten such defects in three compositions, r²SCAN's search was repeated with up to twice the starts and other random shakes. Of their 55 forms, 51 kept their energy within 0.05 eV. The other four differed by 0.3 to 0.5 eV (20 to 35% of r²SCAN's mean gap), two each way, so a search can miss a lower form. The two that fell were among the five traps beside F or Cl, so the level (+1/−1) may well be too high, there by 0.15 eV. In cells four times as large, relaxed again in r²SCAN at the lower cutoff and with no new search, 55 formation energies moved by 0.13 eV, and 39 levels by 0.12 (root mean squares; both about 9% of that gap). Those of charged added O, of two holes and of two trapped electrons moved by up to 0.5. At the same structures, 16 r²SCAN levels differed in VASP by 0.04 eV, and 47 formation energies by 0.08 (root mean squares; 3 and 6% of that gap). From each method's conduction edge, 27 two-electron levels of added O, and of N, F or Cl in an O's place, lay on average 0.60 eV higher in r²SCAN than in the RPA with G₀W₀'s edge, and 0.42 higher in HSE06 (20 and 14% of G₀W₀'s gap). DD-PBE0's and HISS's differed from the RPA's by 2 and 4% of it (root mean squares).", "lab_check": "No energy or level of this defect in an amorphous film was compared with a measurement, so those and their trends with composition are unchecked. In crystals, the enthalpies of making ZnF₂ and GaF₃ from their metals' oxides and F₂, with O₂ given off, were compared with measured ones, at 298 K and with r²SCAN's harmonic modes. HSE06's were 2.5% off (0.05 eV for each F; a root mean square), within our bar of 0.2 eV, r²SCAN's and DD-PBE0's 3%, and HISS's 6%. In crystalline In₂O₃ and ZnO, r²SCAN's search found no form that traps further electrons. That agrees with measured films of In₂O₃ and (Mg,Zn)O, in which F is a shallow donor, though most of their F gives no carrier. HSE06's gap of amorphous InGaZnO₄ is 21% under measured ones, and DD-PBE0's and HISS's are 8 to 9% over.", "cell": {"atoms": "Ga36 Zn36 O90", "side_Å": 12.71, "film's_density_g/cm³": 5.17}, "site": "cell 3, site 78 (GaZn2), an O that was chosen at random, apart from its cell's others", "that_O_in_the_perfect_film": {"its_metals_(and_how_many_O_each_has)": "Ga at 1.79 Å (4 O), Zn at 1.90 Å (4 O), Zn at 1.95 Å (4 O)", "Bader_charge_e": -1.29, "electron's_potential_energy_over_the_mean_at_O_eV": 0.56, "atoms_within_3.5_Å_of_it_xyz": "O 0.00 0.00 0.00; Ga -0.72 1.62 -0.25; Zn 1.26 -0.70 -1.24; Zn -1.36 -1.07 0.91; Zn 0.52 1.06 2.48; O -0.71 -0.42 2.72; O -1.01 2.21 1.60; O -2.30 1.60 -1.17; O 1.98 1.89 1.52; O 0.28 3.00 -0.89; O -3.02 0.12 1.11; O 2.37 -2.09 -0.58; O 2.26 0.82 -2.22; O -1.67 -2.82 0.28; O 0.58 -0.96 -3.13"}, "cell's_gap_eV": {"r²SCAN": 1.62, "HSE06": 2.84, "DD-PBE0": 4.11, "HISS": 3.76, "HSE06, relaxed": 2.87}, "calculated_static_permittivity_in_the_correction": 10.8, "charges": [{"charge": "+1", "starting_structures": "24", "it_is": "a fluoride ion", "its_anions": [{"atom": "F", "its_metals_(and_how_many_O_each_has)": "Ga at 1.86 Å (3 O), Zn at 2.09 Å (3 O), Zn at 2.21 Å (3 O)", "Bader_charge_e": -0.78}], "from_the_chosen_site_Å": 0.17, "film's_change": {"furthest_move": "Zn by 0.23 Å"}, "atoms_within_3.5_Å_xyz": "F 0.00 0.00 0.00; Ga -0.75 1.71 -0.07; Zn 1.51 -0.78 -1.21; Zn -1.43 -1.17 1.22; O -2.25 1.50 -1.03; O -0.57 -0.46 2.84; O -0.95 2.16 1.75; Zn 0.58 1.10 2.74; O 0.35 2.96 -0.75; O 1.99 1.77 1.58; O 0.68 -0.97 -2.99; O 2.32 0.81 -2.08; O -1.50 -2.83 0.39; O -2.94 0.07 1.34; O 2.41 -2.15 -0.33", "its_own_atoms'_wavenumbers_cm⁻¹": [457, 274, 174], "formation_energy_eV": {"r²SCAN": -0.57, "HSE06": -0.27, "DD-PBE0": 0.23, "HISS": 0.08, "HSE06, relaxed": -0.25}, "of_which_the_images'_correction_in_r²SCAN_eV": 0.16, "to_add_for_a_free_energy_eV": {"against": "1 bar of F₂ and 0.2 bar of O₂", "100 °C": -0.07, "400 °C": -0.12}}, {"charge": "−1", "starting_structures": "33, of which 14 shared their charge with a band, or had no bond to hold it", "it_is": "a fluoride ion, with two electrons trapped near it", "its_anions": [{"atom": "F", "its_metals_(and_how_many_O_each_has)": "Ga at 1.85 Å (3 O), Zn at 2.07 Å (3 O), Zn at 2.48 Å (2 O)", "Bader_charge_e": -0.78}], "trapped_electrons": {"of_the_highest_filled_level": "Ga with 3 O has 23% (and gains 0.69 e), Zn with 2 O has 20% (and gains 0.45 e)", "closest_of_those_metals": "Ga–Zn at 2.41 Å, against 3.19 in the perfect film"}, "from_the_chosen_site_Å": 0.07, "film's_change": {"furthest_move": "O by 1.63 Å", "move_over_0.5_Å": "1 O, 1 Ga and 1 Zn", "bonds_broken": "2 Ga–O and 2 Zn–O", "bonds_made": "1 Ga–O and 1 Zn–O"}, "atoms_within_3.5_Å_xyz": "F 0.00 0.00 0.00; Ga -0.73 1.69 -0.16; Zn 1.52 -0.72 -1.20; Zn -1.67 -1.23 1.36; O -0.91 2.12 1.68; O -2.19 1.57 -1.21; Zn 0.87 1.35 2.55; O 0.35 2.98 -0.84; O 2.18 1.85 1.30; O -3.00 0.23 1.03; O 0.70 -0.91 -2.97; O 2.41 -2.14 -0.39; O -1.65 -2.80 0.30; O 2.46 0.80 -2.05; O 0.89 -0.45 3.19", "its_own_atoms'_wavenumbers_cm⁻¹": [474, 238, 167], "trapped_electrons'_Kohn–Sham_level_from_the_conduction_edge_eV": {"r²SCAN": -0.55, "HSE06": -1.22, "DD-PBE0": -2.3, "HISS": -1.74, "HSE06, relaxed": -1.27}, "formation_energy_eV": {"r²SCAN": 0.65, "HSE06": 0.4, "DD-PBE0": -0.11, "HISS": 0.12, "HSE06, relaxed": 0.37}, "of_which_the_images'_correction_in_r²SCAN_eV": 0.05, "to_add_for_a_free_energy_eV": {"against": "1 bar of F₂ and 0.2 bar of O₂", "100 °C": -0.07}}], "between_the_charges'_forms_in_r²SCAN_Å": {"+1 and −1": 0.1}, "levels_from_the_conduction_edge_eV": {"(+1/−1)": {"r²SCAN": 0.61, "HSE06": 0.34, "DD-PBE0": -0.17, "HISS": 0.02, "HSE06, relaxed": 0.31}}, "stablest_of_these_charges_at_the_conduction_edge,_before_any_hop": {"r²SCAN": "+1", "HSE06": "+1", "DD-PBE0": "−1", "HISS": "+1", "HSE06, relaxed": "+1"}, "those_methods_agree_on_it": false, "formation_energy_of_this_site's_bare_vacancy,_before_any_settling_elsewhere,_by_charge_eV": {"+2": {"r²SCAN": 4.86, "HSE06": 5.32, "DD-PBE0": 6.48, "HISS": 6.45, "HSE06, relaxed": 5.33}, "0": {"r²SCAN": 3.64, "HSE06": 3.5, "DD-PBE0": 3.64, "HISS": 3.97, "HSE06, relaxed": 3.49}}, "energy_of_filling_it_from_½F₂,_with_electrons_at_the_conduction_edge_eV": {"from charge 0 to +1": {"r²SCAN": -4.21, "HSE06": -3.77, "DD-PBE0": -3.42, "HISS": -3.89, "HSE06, relaxed": -3.75}, "from charge +2 to +1": {"r²SCAN": -5.42, "HSE06": -5.59, "DD-PBE0": -6.25, "HISS": -6.37, "HSE06, relaxed": -5.59}}, "if_it_parts_into_that_vacancy_and_a_distant_ion": {"added_ions_compared_in_this_cell": 2, "formation_energy_of_the_lowest_at_−1_eV": {"r²SCAN": -3.98, "HSE06": -4.09, "DD-PBE0": -4.72, "HISS": -4.78, "HSE06, relaxed": -4.11}, "its_sum_with_the_neutral_vacancy's_eV": {"r²SCAN": -0.34, "HSE06": -0.59, "DD-PBE0": -1.07, "HISS": -0.81, "HSE06, relaxed": -0.62}, "that_sum_over_the_searched_form_at_−1_eV": {"r²SCAN": -0.99, "HSE06": -0.99, "DD-PBE0": -0.96, "HISS": -0.93, "HSE06, relaxed": -0.99}, "level_(+1/−1)_with_that_sum,_from_the_conduction_edge_eV": {"r²SCAN": 0.11, "HSE06": -0.16, "DD-PBE0": -0.65, "HISS": -0.44, "HSE06, relaxed": -0.18}}, "notes": ["At charge −1, in r²SCAN, the highest filled level lies within 0.55 eV of the conduction edge, so in a larger cell the band may take its electrons.", "At charge −1, the film doesn't go back once the defect is undone, but in r²SCAN stays 0.12 eV over where it began.", "In r²SCAN, HSE06, HISS and relaxed HSE06 it's a shallow donor here, unless the ion can leave its site behind, and this form at −1 is at most metastable."], "note_on_the_runs": "A run of rough relaxations has up to four, with the time of all and the steps of the longest.", "run_times": ["rough r²SCAN relaxations of a search, in our DFT code, 27 runs (162 atoms): 101 to 994 s each on 4 vCPUs (AMD EPYC, Intel Xeon).", "relaxations with a learned potential, and not DFT (162 atoms): 7 s on one shared H100.", "r²SCAN relaxation and single point, in our DFT code, 4 runs (162 atoms): 349 to 458 s each on 8 vCPUs (Intel Xeon).", "single points in HSE06, DD-PBE0, HISS, with the search for lower states, in our DFT code, 3 runs (162 atoms): 37 to 50 s each on one H100.", "HSE06 relaxation and single point, in our DFT code, 3 runs (162 atoms): 20 to 36 s each on one H100.", "r²SCAN force constants by finite differences, in our DFT code, 3 runs (162 atoms): 134 to 370 s each on 8 vCPUs (AMD EPYC, Intel Xeon).", "the molecule F₂ in each method, with its modes, in our DFT code (2 atoms): 326 s on 8 vCPUs (Intel Xeon).", "the molecule O₂ in each method, in our DFT code (2 atoms): 79 s on one H200.", "single points in r²SCAN, HSE06, DD-PBE0, HISS, with the search for lower states, in our DFT code (162 atoms): 125 s on one H100.", "single points in HSE06, with the search for lower states, in our DFT code (162 atoms): 37 s on one H100."]}